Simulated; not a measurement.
{"formula": "CaLa14Y", "space_group": "P4/mmm", "property": "relaxed structure and formation energy", "method": {"name": "r²SCAN", "program": "dft", "known_error": "On alloys and other crystals with few anions or none in our tests, it missed measured formation enthalpies by 0.05 eV per atom and volumes by 1.5% on average. Its competing phases and elements may have used any of our builds. Put on one zero, their energies agreed within 0.13 meV per atom in nine of ten, but about one magnetic run in fifty ended in another state."}, "notes": ["A learned potential took the relaxation's first steps, and DFT finished it. No distortion of lower symmetry was looked for, except any that an order of spins or orbitals brings, so the crystal may be unstable against one.", "The hull is built from a list of measured and predicted phases of these elements, in the same method. Most of those were relaxed by a learned potential and then loosely by DFT, which in a few left the potential's cell as it was.", "In our tests the cohesive energies of 22 transition metals missed by 0.4 eV per atom on average, and a compound carries its elements' errors in proportion.", "The states at the Fermi level are averaged over about 0.1 eV.", "A label such as La1 counts that element's sites, in the structure's order.", "The formation energy is relative to fcc Ca, double hcp La and hcp Y (ferromagnetic in r²SCAN, unlike the real metal; the moments lower that metal by about 40 meV per Y atom).", "Our list of phases has no other structure of this formula, so none was compared."], "caution": "Some of these results are doubtful; see the notes after them.", "values": {"formation_energy_eV_per_atom": 0.025, "energy_above_hull_meV_per_atom": 25, "cohesive_energy_eV_per_atom": 3.8, "band_gap_eV": 0.0, "states_at_fermi_level_per_eV_per_atom": 1.42, "unenhanced_sommerfeld_coefficient_mJ_per_K2_per_mol_of_atoms": 3.35, "density_g_per_cm3": 5.71, "volume_Å3_per_atom": 37.69, "magnetic_order": "antiferromagnetic", "kind_of_order_is_decided_in_this_method": true, "net_moment_μB_per_formula_unit": 0.0, "dimensions_of_bonding": 3, "is_polar": false, "nearest_neighbours_Å": {"La–La": 3.68, "La–Y": 3.7, "Ca–La": 3.8}, "neighbours": {"Ca": "12 La (4 at 3.80 and 8 at 3.81 Å) [cuboctahedron]", "La1": "12 La (8 at 3.79 and 4 at 3.80 Å) [cuboctahedron]", "La2": "12 La (8 at 3.68 and 4 at 3.80 Å) [cuboctahedron]", "La3": "12 La (8 at 3.73 and 4 at 3.80 Å) [cuboctahedron]", "La4": "8 La at 3.76 Å, 2 Ca at 3.80 Å and 2 Y at 3.80 Å [cuboctahedron]", "La5": "10 La at 3.68 to 3.91 Å, 1 Y at 3.70 Å and 1 Ca at 3.81 Å [cuboctahedron]", "Y": "12 La (8 at 3.70 and 4 at 3.80 Å) [cuboctahedron]"}, "lowest_mixture_of_other_formulas": [{"formula": "La", "share_of_atoms": 0.875}, {"formula": "Ca", "share_of_atoms": 0.062}, {"formula": "Y", "share_of_atoms": 0.062}], "energy_above_that_mixture_meV_per_atom": 25}, "structure": {"cell": {"a": 7.606, "c": 10.423}, "sites": [["Ca", "1a", 0, 0, 0], ["La", "1b", 0, 0, 0.5], ["La", "1d", 0.5, 0.5, 0.5], ["La", "2e", 0, 0.5, 0.5], ["La", "2f", 0, 0.5, 0], ["La", "8r", 0.2569, 0.2569, 0.2518], ["Y", "1c", 0.5, 0.5, 0]], "relaxed_in": "r²SCAN", "before_relaxation": {"source": "a calculated one from the Alexandria database", "space_group": "P4/mmm", "cell": {"a": 7.466, "c": 10.535}, "sites": [["Ca", "1a", 0, 0, 0], ["La", "1b", 0, 0, 0.5], ["La", "1d", 0.5, 0.5, 0.5], ["La", "2e", 0, 0.5, 0.5], ["La", "2f", 0, 0.5, 0], ["La", "8r", 0.2551, 0.2551, 0.2532], ["Y", "1c", 0.5, 0.5, 0]]}}, "notes_on_the_results": {"notes": ["DFT often gives a metal weak moments that the real one lacks, so this one's may not be real."]}, "run_times": {"relaxation_and_ground_state": ["The learned potential PET-MAD, first guess at the structure, which DFT may not use (16 atoms): 14 s on 4 vCPUs (AMD EPYC).", "r²SCAN single point, 6 runs (16 atoms): from 27 s (64 k-points, light settings) to 1.9 min (16 k-points, spin-polarised) on 4 vCPUs (AMD EPYC), summing to 8.2 min.", "r²SCAN single point, 4 runs (spin-polarised, light settings): from 40 s (16 atoms, 64 k-points) to 88 s (32 atoms, 32 k-points) on 16 vCPUs (AMD EPYC), summing to 4.2 min.", "r²SCAN relaxation, 5 runs: from 26 s (16 atoms, 64 k-points, 7 steps) to 10 min (32 atoms, 196 k-points, spin-polarised, 6 steps) on 16 vCPUs (AMD EPYC), summing to 15 min.", "r²SCAN single point with band energies (32 atoms, 196 k-points, bands at 42 k-points, spin-polarised): 3.8 min on 16 vCPUs (AMD EPYC).", "Together these used 6.6 vCPU-hours."]}}